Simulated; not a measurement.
{"formula": "NiRhGa2", "space_group": "P4/mmm", "property": "Bader charges", "method": {"name": "r²SCAN, with Bader's analysis of the density", "program": "our DFT code", "known_error": "In our tests on over 100 crystals, our DFT code's and VASP's mean charges of an element differed by 0.01 e in the median, and by about 0.3 e at most, in perchlorates, where our DFT code's match a calculation with all the electrons."}, "notes": ["A Bader charge is not an oxidation state: in a salt it's usually smaller, and in an alloy it also counts how the atoms share the space.", "Our own script averages the atoms' charges, and gives any maximum of the density on a bond between two like atoms of a non-metal or metalloid to those atoms.", "Electrons between the atoms, as in an electride, count as an atom's unless the density has a maximum there."], "values": {"mean_charges_e": {"Ni": -0.23, "Rh": -0.75, "Ga": 0.49}, "mean_basin_volumes_Å3": {"Ni": 12.1, "Rh": 16.3, "Ga": 11.5}}, "structure": {"cell": {"a": 3.921, "c": 3.347}, "sites": [["Ni", "1a", 0, 0, 0], ["Rh", "1c", 0.5, 0.5, 0], ["Ga", "2e", 0, 0.5, 0.5]], "relaxed_in": "r²SCAN", "starting_structure": "a calculated one from the Alexandria database"}, "ground_state": {"method": "r²SCAN", "program": "our DFT code", "energy_above_hull_meV_per_atom": 66, "magnetic_order": "none"}, "run_times": {"this_property": ["Our DFT code, r²SCAN single point with Bader charges (4 atoms, 4,056 k-points): 36 s on 4 vCPUs (Intel Xeon)."]}}